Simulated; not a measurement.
{"formula": "SbSe2", "space_group": "C2/m", "property": "point defect", "of": {"defect": "Se vacancy", "site": ["Se", "4i", 0.389, 0, 0.927]}, "method": {"name": "r²SCAN+rVV10 supercell at one k-point, searched from several starting structures in PBEsol, corrected for its size, and set against HSE06's band edges", "program": "VASP 6.6.1, with our DFT code for the band edges and the permittivity, and pydefect 0.10.1 for the correction", "known_error": "Seven anion vacancies' levels were 0.6 eV from measured ones on average; formation energies were 0.5 eV off for Schottky and Frenkel pairs, nearly all in halides, and a like calculation of neutral oxygen vacancies was 0.8 eV off."}, "notes": ["Charges from +2 to −2 were calculated, in a supercell of 48 atoms whose images lie 11.3 Å apart. There, at one mean-value k-point, away from Γ, VASP relaxed 15 defect structures with PBEsol, and then, with r²SCAN+rVV10, the best at each charge that the defect held. A relaxation stops, often at its first step in the second functional, once it is predicted to gain under 4 meV more in the first or 8 meV in the second, and that gain is counted. One that runs out of steps may have up to 50 meV left. The size correction (after Kumagai and Oba) uses a static permittivity of 9 to over 200 by axis. Of two sites it is on the one that is lowest at a charge of 0, by 0.77 eV in PBEsol. Its other charges were started only there, and on another site its levels may differ.", "The remaining notes are on the crystal's structure and ground state.", "Without spin–orbit coupling, a narrow gap in r²SCAN+rVV10 of a compound of Sb, Te, Hg or Tl can be too wide as well as too narrow."], "caution": "Some of these results are doubtful; see the notes after them.", "structure": {"cell": {"a": 11.287, "b": 4.031, "c": 7.951, "beta": 109.73}, "sites": [["Sb", "4i", 0.1056, 0, 0.3264], ["Se", "4i", 0.3463, 0, 0.3961], ["Se", "4i", 0.389, 0, 0.927]], "relaxed_in": "r²SCAN+rVV10", "starting_structure": "a calculated one from the Alexandria database"}, "values": {"host_band_gap_eV": 1.21, "stable_charges": [0, -2], "further_charges_may_be_stable": true, "transition_levels": [{"charges": "0/-2", "above_valence_band_eV": 1.03, "below_conduction_band_eV": 0.18}], "formation_energy_with_fermi_level_at_valence_band_top_eV": {"0": 0.72, "-2": 2.79}, "formation_energy_with_fermi_level_in_mid_gap_eV": 0.72, "growth_for_these_energies": {"favours_the_defect": "most", "chemical_potentials_from_elements_at_0_K_eV": {"Se": 0.0}, "in_equilibrium_with": ["the phases into which the crystal would decompose, in its place", "elemental Se"]}}, "ground_state": {"method": "r²SCAN+rVV10", "program": "our DFT code", "energy_above_hull_meV_per_atom": 10, "magnetic_order": "none"}, "notes_on_the_results": {"notes": ["Aligned by the mean electrostatic potential, HSE06's valence-band top lies 0.18 eV below r²SCAN+rVV10's, and its conduction-band bottom 0.14 eV above r²SCAN+rVV10's, whose gap is 0.89 eV with the supercell's settings. These values leave out spin–orbit coupling, which narrows the ground state's gap by 0.07 eV. Unless it is said below, a deep level stays put while those edges move, so its depth changes by that edge's shift.", "The level (0/−2) is where those two charges cross, but the charge −1 may be stable between them, since its hole might trap itself in so polar a crystal, and no distortion that would trap it was calculated. The charge of 0 may not be stable at all, since the state at a charge of −1 may lie lower.", "At a charge of 0, its nearest Se (at first 2.38 Å away) moves about 0.25 Å inwards, and its 2 nearest Sb (at first 2.86 Å away) move about 0.15 Å outwards. At a charge of −2, its nearest Se (at first 2.38 Å away) moves about 0.1 Å inwards, and its 2 nearest Sb (at first 2.86 Å away) move by 0.3 to 0.5 Å inwards, and two Sb have formed a bond of 2.97 Å.", "These energies put the crystal 9 meV per atom above its competing phases of other formulas, which is within the functional's error, so it is taken as level with them, which narrows the chemical potentials' range or fixes them.", "These further numbers aren't settled. With a calculated band mass of 0.36 free-electron masses, a hydrogen-like model would bind the hole at a charge of −1 by roughly 0.014 eV.", "The remaining notes are on the crystal's structure and ground state.", "The crystal lies 10 meV per atom above another structure of this formula, one built by analogy with a form of BiSe₂, in space group C2/m too but with its atoms arranged differently."]}, "run_times": {"this_property": ["Our DFT code, r²SCAN single point, 2 runs (6 atoms): 6 s (60 k-points) and 11 s (240 k-points) on 4 vCPUs (AMD EPYC).", "Our DFT code, r²SCAN single point with band energies, 5 runs (6 atoms, 60 k-points): from 6 s (bands at 11 k-points) to 11 s (bands at 114 k-points) on 4 vCPUs (AMD EPYC), summing to 42 s.", "Our DFT code, HSE06 single point with band energies (6 atoms, 108 k-points, bands at 7 k-points): 2.0 min on 16 vCPUs (AMD EPYC).", "Our DFT code, r²SCAN single point with band energies (6 atoms, 144 k-points, bands at 4 k-points): 7 s on 4 vCPUs (AMD EPYC).", "Our DFT code, r²SCAN DFPT Γ-point phonons, permittivity and Born charges with their ground state (6 atoms, 144 k-points, 450-point k-mesh for the density and further k-points of its own for the field's response): 95 s on 16 vCPUs (AMD EPYC).", "Our DFT code, r²SCAN DFPT Γ-point phonons with their ground state (6 atoms, 576 k-points): 47 s on 16 vCPUs (AMD EPYC).", "pydefect, finite-size charge corrections, 12 runs: 3 to 4 s each on 4 vCPUs (AMD EPYC), summing to 43 s.", "Its runs, timed or not, include those on the perfect crystal, and any on an element, but not those behind its hull of competing phases."]}}